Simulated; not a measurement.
{"formula": "RuP3O9", "space_group": "C2/c", "property": "Bader charges", "method": {"name": "r²SCAN, with Bader's analysis of the density", "program": "our DFT code", "known_error": "In our tests on over 100 crystals, our DFT code's and VASP's mean charges of an element differed by 0.01 e in the median, and by about 0.3 e at most, in perchlorates, where our DFT code's match a calculation with all the electrons."}, "notes": ["Sites are numbered by element in the order of the structure's list, and are given only where an element's atoms differ by 0.05 e or more.", "A Bader charge is not an oxidation state: in a salt it's usually smaller, and in an alloy it also counts how the atoms share the space.", "Our own script averages the atoms' charges, and gives any maximum of the density on a bond between two like atoms of a non-metal or metalloid to those atoms.", "The remaining notes are on the crystal's structure and ground state.", "A real form can lie above another if it is made at high pressure or temperature. DFT can also misrank two forms, as r²SCAN puts rutile above anatase, and hcp Co above bcc.", "r²SCAN can choose the wrong magnetic order, or give one to a crystal that really has none."], "caution": "The crystal's structure or ground state is in some doubt; see the notes after the results.", "structure": {"cell": {"a": 13.214, "b": 6.513, "c": 9.399, "beta": 126.77}, "sites": [["Ru", "4c", 0.25, 0.25, 0], ["P", "4e", 0, 0.4512, 0.25], ["P", "8f", 0.1141, 0.0947, 0.1809], ["O", "4a", 0, 0, 0], ["O", "8f", 0.0574, 0.3095, 0.1791], ["O", "8f", 0.0999, 0.4304, 0.9105], ["O", "8f", 0.1358, 0.0244, 0.8333], ["O", "8f", 0.2259, 0.1272, 0.1816]], "relaxed_in": "r²SCAN", "starting_structure": "a calculated one from the Materials Project"}, "values": {"mean_charges_e": {"Ru": 1.76, "P": 3.91, "O": -1.5}, "charges_of_unlike_sites_e": {"O1": -1.62, "O2": -1.61, "O3": -1.44, "O4": -1.44, "O5": -1.45}, "mean_basin_volumes_Å3": {"Ru": 12.0, "P": 2.8, "O": 15.4}}, "ground_state": {"method": "r²SCAN", "program": "our DFT code", "energy_above_hull_meV_per_atom": 16, "magnetic_order": "antiferromagnetic"}, "notes_on_the_results": {"notes": ["The remaining notes are on the crystal's structure and ground state.", "The crystal lies 16 meV per atom above another structure of this formula, one from the Materials Project in space group P-1.", "Without a U, the gap in r²SCAN of a compound with moments on an open d shell can be several times too narrow.", "The ground state leaves out spin–orbit coupling, which is strong on Ru, and can change or remove the moments, and with them the order and any gap."]}, "run_times": {"this_property": ["Our DFT code, r²SCAN single point with Bader charges (52 atoms, 60 k-points, spin-polarised): 96 s on 16 vCPUs (AMD EPYC)."]}}